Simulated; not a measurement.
{"series": "Core levels after adsorption of the hydrides of C, N, O and F on bare NiSi(010), in the setting Pnma, whose b is the shortest axis", "what_changes": "the element", "about": "These values are gathered from the members' own records, and the series may have further members that aren't given here. A pair of members is compared in the methods that have both. The methods disagree on it if two put it in opposite orders, each by more than any stated margin, and it's otherwise too close to tell if one is within that margin. Signs are counted likewise. A percentage is null where the mean size is within the margin. Agreement between methods doesn't show that they're right.", "quantities": [{"quantity": "shift of the named atom's line from the free molecule's, in eV", "methods_and_checks": ["Plane-wave PAW DFT in VASP 6.6.1, as the difference of total energies with and without a core hole, corrected on a surface for the hole's periodic images. Each functional takes the same structure, which r²SCAN+rVV10 in our DFT code relaxed, mostly from a learned potential's proposal. Each element's binding energies are tied to one measured line, so the functionals' agreement on their size shows little, and it's their changes between members that test them. The runs have a frozen core, and on our test molecules r²SCAN's 2p shifts of Al, Si, P and S were on average 6 to 7% larger than all-electron PySCF's, by up to 0.6 eV, and some metals' were off by as large a share or more. A small shift whose initial- and final-state parts nearly cancel can be off by a larger one. A member with unlike atoms of an element gives the sort that its note names. Unless the quantity names an element, that atom can be of another element from one member to the next, as the one that binds comes first. Outside metals each face has its own zero, its vacuum level, so a change of binding energy between faces includes that of their potentials, and spectra wouldn't show it as it stands. Members can differ in their site and coverage, and their own records have the known errors."], "members": [{"member": "NH3", "note": "1s of N in NH3, bonded to 3 H, and to Si of the surface; counted from free NH3's N bonded to 3 H; its sort is unchecked against measurements", "r²SCAN": 0.43, "RPBE": 0.15, "PBEsol": 0.3}, {"member": "H2O", "note": "1s of O in H2O, bonded to 2 H, and to Si of the surface; counted from free H2O's O bonded to 2 H; its sort is unchecked against measurements", "r²SCAN": -0.91, "RPBE": -1.21, "PBEsol": -0.99}], "agreement": {"margin": 0.1, "all methods": {"on_each_member's_sign": {"agree": 2, "disagree": 0}, "on_each_pair's_order": {"agree": 1, "disagree": 0}}, "RPBE against r²SCAN": {"on_each_member's_sign": {"agree": 2, "disagree": 0}, "on_each_pair's_order": {"agree": 1, "disagree": 0}, "mean_difference": -0.29, "mean_absolute_difference_as_percent_of_the_mean_size": 43.3, "mean_absolute_difference_in_changes_between_members_as_percent_of_their_mean_size": 1.5}, "PBEsol against r²SCAN": {"on_each_member's_sign": {"agree": 2, "disagree": 0}, "on_each_pair's_order": {"agree": 1, "disagree": 0}, "mean_difference": -0.105, "mean_absolute_difference_as_percent_of_the_mean_size": 15.7, "mean_absolute_difference_in_changes_between_members_as_percent_of_their_mean_size": 3.7}}}, {"quantity": "shift from the substrate's own line, of a surface atom that the species has changed, in eV", "methods_and_checks": ["Plane-wave PAW DFT in VASP 6.6.1, as the difference of total energies with and without a core hole, corrected on a surface for the hole's periodic images. Each functional takes the same structure, which r²SCAN+rVV10 in our DFT code relaxed, mostly from a learned potential's proposal. Each element's binding energies are tied to one measured line, so the functionals' agreement on their size shows little, and it's their changes between members that test them. The runs have a frozen core, and on our test molecules r²SCAN's 2p shifts of Al, Si, P and S were on average 6 to 7% larger than all-electron PySCF's, by up to 0.6 eV, and some metals' were off by as large a share or more. A small shift whose initial- and final-state parts nearly cancel can be off by a larger one. A member with unlike atoms of an element gives the sort that its note names. Unless the quantity names an element, that atom can be of another element from one member to the next, as the one that binds comes first. Outside metals each face has its own zero, its vacuum level, so a change of binding energy between faces includes that of their potentials, and spectra wouldn't show it as it stands. Members can differ in their site and coverage, and their own records have the known errors."], "members": [{"member": "NH3", "note": "2p3/2 of surface Si bonded to 4 Ni and Si, and to N of the species; its sort is unchecked against measurements", "r²SCAN": 0.34, "RPBE": 0.29, "PBEsol": 0.3}, {"member": "H2O", "note": "2p3/2 of surface Si bonded to 4 Ni and Si, and to O of the species; its sort is unchecked against measurements", "r²SCAN": 0.5, "RPBE": 0.43, "PBEsol": 0.44}], "agreement": {"margin": 0.1, "all methods": {"on_each_member's_sign": {"agree": 2, "disagree": 0}, "on_each_pair's_order": {"agree": 1, "disagree": 0}}, "RPBE against r²SCAN": {"on_each_member's_sign": {"agree": 2, "disagree": 0}, "on_each_pair's_order": {"agree": 1, "disagree": 0}, "mean_difference": -0.06, "mean_absolute_difference_as_percent_of_the_mean_size": 14.3, "mean_absolute_difference_in_changes_between_members_as_percent_of_their_mean_size": 12.5}, "PBEsol against r²SCAN": {"on_each_member's_sign": {"agree": 2, "disagree": 0}, "on_each_pair's_order": {"agree": 1, "disagree": 0}, "mean_difference": -0.05, "mean_absolute_difference_as_percent_of_the_mean_size": 11.9, "mean_absolute_difference_in_changes_between_members_as_percent_of_their_mean_size": 12.5}}}]}